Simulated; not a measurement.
{"material": "amorphous Lu₀.₆Zr₀.₄O₁.₀₃N₀.₄₄ on GaN", "family": "amorphous insulators on GaN and silicon carbide", "design": {"channel": "GaN", "host": "Lu", "guest": "Zr", "share": 0.4, "nitrogen": 0.3}, "what": "one periodic stack of amorphous Lu₀.₆Zr₀.₄O₁.₀₃N₀.₄₄ and GaN(0001), with two interfaces", "formula": "Ga120Lu27Zr18H18N143O51", "method": "Quenched from the melt with the learned potential PET-MAD, and partly relaxed in r²SCAN with the channel's inner planes held. The barriers use this stack's line-up, HSE06 edges for the channel, and dielectric-dependent PBE0 edges for the vibrating glass. The channel is two mirrored halves, whose backs are capped with hydrogen and face each other across a gap.", "check_against_measurements": {"summary": "Barriers for holes were compared with 18 photoemission values from three groups, mostly of simple oxides on GaN. A change of insulator within one group's values was 0.63 eV off, against 1.03 eV for predicting no change, but among the metal oxides alone it was hardly better than predicting no change. Barriers for electrons failed the same check (1.6 eV off, no better than no change), and oxynitrides, the interface's own dipole and the other properties are unchecked.", "properties": {"barrier for holes": {"bar": "missed, with an error in a change of 0.63 eV, where 0.5 was allowed and predicting no change gives 1.03", "least_change_taken_as_resolved": "0.65 eV"}}, "failed": {"barrier for electrons": "an error in a change of 1.63 eV, against a bar of 0.50 and 1.60 for predicting no change"}}, "known_limit": "Against 12 measured cases on GaN and SiC, ten of this method's conduction edges were within about 0.8 eV, as often high as low. MgO's was about 3 eV too low, and that of an oxide of Al and Ti 1.5 eV too high. So a change in the barrier for electrons between insulators was no better than predicting none.", "caveats": ["By our own rule, a cell is partly crystallised if its cations' strongest Bragg peak is over half a perfect crystal's. Glassy ones have 0.15 to 0.4 of it, and some lie between.", "The hybrid's gaps of these glasses can miss those of real films by about 2 eV either way. Silica's is 9.9 eV against a measured 8.9 (Afanas'ev and Stesmans, 2000), and MgO's barriers on GaN are 2.3 eV for holes and 0.1 for electrons, against a measured 1.2 and 2.8 (Supardan and colleagues, 2019)."], "quench_ps": 13.8, "partly_crystallised": false, "strongest_bragg_peak_of_the_cations": 0.251, "barriers_ev": {"electrons": 1.179, "holes": -0.45}, "r2scan_gap_at_one_k_point_ev": 0.904, "largest_force_left_ev_angstrom": 0.104, "structure_from_learned_potential": {"lattice_angstrom": [[9.567, 5.524, 0.0], [-9.567, 5.524, 0.0], [0.0, 0.0, 47.629]], "sites_fractional": [["Ga", 0.996, 0.5004, 0.5868], ["Ga", 0.1664, 0.837, 0.589], ["Ga", 0.9969, 0.0026, 0.5889], ["Ga", 0.1636, 0.3342, 0.5898], ["Ga", 0.3266, 0.6675, 0.5882], ["Ga", 0.3303, 0.1671, 0.5919], ["Ga", 0.4981, 0.5042, 0.5908], ["Ga", 0.6619, 0.8333, 0.5894], ["Ga", 0.4917, 0.9998, 0.5882], ["Ga", 0.6586, 0.3331, 0.5802], ["Ga", 0.8309, 0.6699, 0.5877], ["Ga", 0.828, 0.1682, 0.5888], ["N", 0.1607, 0.6684, 0.5752], ["N", 0.3293, 0.0028, 0.5751], ["N", 0.1644, 0.1682, 0.5762], ["N", 0.3295, 0.5007, 0.576], ["N", 0.4944, 0.8343, 0.5753], ["N", 0.4937, 0.3363, 0.5751], ["N", 0.6639, 0.6683, 0.5754], ["N", 0.8292, 0.0016, 0.5758], ["N", 0.6612, 0.1662, 0.5746], ["N", 0.8284, 0.5005, 0.5746], ["N", 0.9989, 0.8364, 0.5756], ["N", 0.9967, 0.3331, 0.5755], ["Ga", 0.1669, 0.6678, 0.5342], ["Ga", 0.3327, 0.0007, 0.5346], ["Ga", 0.1666, 0.1669, 0.5351], ["Ga", 0.3327, 0.4998, 0.5349], ["Ga", 0.4994, 0.8332, 0.5345], ["Ga", 0.496, 0.3335, 0.5338], ["Ga", 0.6657, 0.6667, 0.5346], ["Ga", 0.833, 0.9996, 0.5347], ["Ga", 0.6662, 0.1645, 0.5332], ["Ga", 0.8345, 0.5018, 0.533], ["Ga", 0.0007, 0.8345, 0.5345], ["Ga", 0.0004, 0.3328, 0.5344], ["N", 0.0, 0.5, 0.5211], ["N", 0.1667, 0.8333, 0.5211], ["N", 0.0, 0.0, 0.5211], ["N", 0.1667, 0.3333, 0.5211], ["N", 0.3333, 0.6667, 0.5211], ["N", 0.3333, 0.1667, 0.5211], ["N", 0.5, 0.5, 0.5211], ["N", 0.6667, 0.8333, 0.5211], ["N", 0.5, 0.0, 0.5211], ["N", 0.6667, 0.3333, 0.5211], ["N", 0.8333, 0.6667, 0.5211], ["N", 0.8333, 0.1667, 0.5211], ["Ga", 0.0, 0.5, 0.48], ["Ga", 0.1667, 0.8333, 0.48], ["Ga", 0.0, 0.0, 0.48], ["Ga", 0.1667, 0.3333, 0.48], ["Ga", 0.3333, 0.6667, 0.48], ["Ga", 0.3333, 0.1667, 0.48], ["Ga", 0.5, 0.5, 0.48], ["Ga", 0.6667, 0.8333, 0.48], ["Ga", 0.5, 0.0, 0.48], ["Ga", 0.6667, 0.3333, 0.48], ["Ga", 0.8333, 0.6667, 0.48], ["Ga", 0.8333, 0.1667, 0.48], ["N", 0.1667, 0.6667, 0.4666], ["N", 0.3333, 1.0, 0.4666], ["N", 0.1667, 0.1667, 0.4666], ["N", 0.3333, 0.5, 0.4666], ["N", 0.5, 0.8333, 0.4666], ["N", 0.5, 0.3333, 0.4666], ["N", 0.6667, 0.6667, 0.4666], ["N", 0.8333, 1.0, 0.4666], ["N", 0.6667, 0.1667, 0.4666], ["N", 0.8333, 0.5, 0.4666], ["N", 0.0, 0.8333, 0.4666], ["N", 1.0, 0.3333, 0.4666], ["Ga", 0.1667, 0.6667, 0.4255], ["Ga", 0.3333, 1.0, 0.4255], ["Ga", 0.1667, 0.1667, 0.4255], ["Ga", 0.3333, 0.5, 0.4255], ["Ga", 0.5, 0.8333, 0.4255], ["Ga", 0.5, 0.3333, 0.4255], ["Ga", 0.6667, 0.6667, 0.4255], ["Ga", 0.8333, 1.0, 0.4255], ["Ga", 0.6667, 0.1667, 0.4255], ["Ga", 0.8333, 0.5, 0.4255], ["Ga", 0.0, 0.8333, 0.4255], ["Ga", 1.0, 0.3333, 0.4255], ["N", 0.0, 0.5, 0.4121], ["N", 0.1667, 0.8333, 0.4121], ["N", 0.0, 0.0, 0.4121], ["N", 0.1667, 0.3333, 0.4121], ["N", 0.3333, 0.6667, 0.4121], ["N", 0.3333, 0.1667, 0.4121], ["N", 0.5, 0.5, 0.4121], ["N", 0.6667, 0.8333, 0.4121], ["N", 0.5, 0.0, 0.4121], ["N", 0.6667, 0.3333, 0.4121], ["N", 0.8333, 0.6667, 0.4121], ["N", 0.8333, 0.1667, 0.4121], ["Ga", 0.0, 0.5, 0.371], ["Ga", 0.1667, 0.8333, 0.371], ["Ga", 0.0, 0.0, 0.371], ["Ga", 0.1667, 0.3333, 0.371], ["Ga", 0.3333, 0.6667, 0.371], ["Ga", 0.3333, 0.1667, 0.371], ["Ga", 0.5, 0.5, 0.371], ["Ga", 0.6667, 0.8333, 0.371], ["Ga", 0.5, 0.0, 0.371], ["Ga", 0.6667, 0.3333, 0.371], ["Ga", 0.8333, 0.6667, 0.371], ["Ga", 0.8333, 0.1667, 0.371], ["N", 0.1667, 0.6667, 0.3575], ["N", 0.3333, 1.0, 0.3575], ["N", 0.1667, 0.1667, 0.3575], ["N", 0.3333, 0.5, 0.3575], ["N", 0.5, 0.8333, 0.3575], ["N", 0.5, 0.3333, 0.3575], ["N", 0.6667, 0.6667, 0.3575], ["N", 0.8333, 1.0, 0.3575], ["N", 0.6667, 0.1667, 0.3575], ["N", 0.8333, 0.5, 0.3575], ["N", 0.0, 0.8333, 0.3575], ["N", 1.0, 0.3333, 0.3575], ["H", 0.3333, 1.0, 0.3361], ["H", 0.1667, 0.1667, 0.3361], ["H", 0.3333, 0.5, 0.3361], ["H", 0.5, 0.8333, 0.3361], ["H", 0.6667, 0.6667, 0.3361], ["H", 0.6667, 0.1667, 0.3361], ["H", 0.8333, 0.5, 0.3361], ["H", 0.0, 0.8333, 0.3361], ["H", 1.0, 0.3333, 0.3361], ["Ga", 0.0065, 0.5082, 0.9979], ["Ga", 0.1762, 0.8337, 0.9968], ["Ga", 0.0037, 0.0011, 0.0071], ["Ga", 0.1678, 0.3357, 0.0031], ["Ga", 0.3344, 0.6596, 0.0004], ["Ga", 0.3363, 0.1683, 0.9956], ["Ga", 0.5089, 0.5083, 0.0019], ["Ga", 0.6739, 0.838, 0.001], ["Ga", 0.5033, 0.9997, 0.9952], ["Ga", 0.6704, 0.3345, 0.0067], ["Ga", 0.8359, 0.6684, 0.9987], ["Ga", 0.8452, 0.1784, 0.9994], ["N", 0.1745, 0.6721, 0.0135], ["N", 0.34, 0.0049, 0.0106], ["N", 0.1732, 0.1667, 0.0135], ["N", 0.3392, 0.4992, 0.0152], ["N", 0.5032, 0.8349, 0.0121], ["N", 0.5004, 0.3329, 0.0124], ["N", 0.6754, 0.6735, 0.0145], ["N", 0.8391, 0.0068, 0.0143], ["N", 0.6679, 0.1647, 0.0125], ["N", 0.8353, 0.5037, 0.0136], ["N", 0.0068, 0.8333, 0.0121], ["N", 0.0041, 0.3421, 0.015], ["Ga", 0.1677, 0.6674, 0.0541], ["Ga", 0.3345, 0.0006, 0.0527], ["Ga", 0.1696, 0.1682, 0.0552], ["Ga", 0.3342, 0.5009, 0.0554], ["Ga", 0.4996, 0.8336, 0.0537], ["Ga", 0.4981, 0.3326, 0.0547], ["Ga", 0.6682, 0.6678, 0.055], ["Ga", 0.8327, 0.0009, 0.0555], ["Ga", 0.666, 0.1639, 0.0545], ["Ga", 0.8357, 0.502, 0.055], ["Ga", 0.0014, 0.8313, 0.0546], ["Ga", 1.0, 0.335, 0.0549], ["N", 0.0, 0.5, 0.068], ["N", 0.1667, 0.8333, 0.068], ["N", 0.0, 0.0, 0.068], ["N", 0.1667, 0.3333, 0.068], ["N", 0.3333, 0.6667, 0.068], ["N", 0.3333, 0.1667, 0.068], ["N", 0.5, 0.5, 0.068], ["N", 0.6667, 0.8333, 0.068], ["N", 0.5, 0.0, 0.068], ["N", 0.6667, 0.3333, 0.068], ["N", 0.8333, 0.6667, 0.068], ["N", 0.8333, 0.1667, 0.068], ["Ga", 0.0, 0.5, 0.1091], ["Ga", 0.1667, 0.8333, 0.1091], ["Ga", 0.0, 0.0, 0.1091], ["Ga", 0.1667, 0.3333, 0.1091], ["Ga", 0.3333, 0.6667, 0.1091], ["Ga", 0.3333, 0.1667, 0.1091], ["Ga", 0.5, 0.5, 0.1091], ["Ga", 0.6667, 0.8333, 0.1091], ["Ga", 0.5, 0.0, 0.1091], ["Ga", 0.6667, 0.3333, 0.1091], ["Ga", 0.8333, 0.6667, 0.1091], ["Ga", 0.8333, 0.1667, 0.1091], ["N", 0.1667, 0.6667, 0.1225], ["N", 0.3333, 1.0, 0.1225], ["N", 0.1667, 0.1667, 0.1225], ["N", 0.3333, 0.5, 0.1225], ["N", 0.5, 0.8333, 0.1225], ["N", 0.5, 0.3333, 0.1225], ["N", 0.6667, 0.6667, 0.1225], ["N", 0.8333, 1.0, 0.1225], ["N", 0.6667, 0.1667, 0.1225], ["N", 0.8333, 0.5, 0.1225], ["N", 0.0, 0.8333, 0.1225], ["N", 1.0, 0.3333, 0.1225], ["Ga", 0.1667, 0.6667, 0.1636], ["Ga", 0.3333, 1.0, 0.1636], ["Ga", 0.1667, 0.1667, 0.1636], ["Ga", 0.3333, 0.5, 0.1636], ["Ga", 0.5, 0.8333, 0.1636], ["Ga", 0.5, 0.3333, 0.1636], ["Ga", 0.6667, 0.6667, 0.1636], ["Ga", 0.8333, 1.0, 0.1636], ["Ga", 0.6667, 0.1667, 0.1636], ["Ga", 0.8333, 0.5, 0.1636], ["Ga", 0.0, 0.8333, 0.1636], ["Ga", 1.0, 0.3333, 0.1636], ["N", 0.0, 0.5, 0.177], ["N", 0.1667, 0.8333, 0.177], ["N", 0.0, 0.0, 0.177], ["N", 0.1667, 0.3333, 0.177], ["N", 0.3333, 0.6667, 0.177], ["N", 0.3333, 0.1667, 0.177], ["N", 0.5, 0.5, 0.177], ["N", 0.6667, 0.8333, 0.177], ["N", 0.5, 0.0, 0.177], ["N", 0.6667, 0.3333, 0.177], ["N", 0.8333, 0.6667, 0.177], ["N", 0.8333, 0.1667, 0.177], ["Ga", 0.0, 0.5, 0.2181], ["Ga", 0.1667, 0.8333, 0.2181], ["Ga", 0.0, 0.0, 0.2181], ["Ga", 0.1667, 0.3333, 0.2181], ["Ga", 0.3333, 0.6667, 0.2181], ["Ga", 0.3333, 0.1667, 0.2181], ["Ga", 0.5, 0.5, 0.2181], ["Ga", 0.6667, 0.8333, 0.2181], ["Ga", 0.5, 0.0, 0.2181], ["Ga", 0.6667, 0.3333, 0.2181], ["Ga", 0.8333, 0.6667, 0.2181], ["Ga", 0.8333, 0.1667, 0.2181], ["N", 0.1667, 0.6667, 0.2316], ["N", 0.3333, 1.0, 0.2316], ["N", 0.1667, 0.1667, 0.2316], ["N", 0.3333, 0.5, 0.2316], ["N", 0.5, 0.8333, 0.2316], ["N", 0.5, 0.3333, 0.2316], ["N", 0.6667, 0.6667, 0.2316], ["N", 0.8333, 1.0, 0.2316], ["N", 0.6667, 0.1667, 0.2316], ["N", 0.8333, 0.5, 0.2316], ["N", 0.0, 0.8333, 0.2316], ["N", 1.0, 0.3333, 0.2316], ["H", 0.3333, 1.0, 0.253], ["H", 0.1667, 0.1667, 0.253], ["H", 0.3333, 0.5, 0.253], ["H", 0.5, 0.8333, 0.253], ["H", 0.6667, 0.6667, 0.253], ["H", 0.6667, 0.1667, 0.253], ["H", 0.8333, 0.5, 0.253], ["H", 0.0, 0.8333, 0.253], ["H", 1.0, 0.3333, 0.253], ["O", 0.6418, 0.5978, 0.8427], ["O", 0.1899, 0.8439, 0.9577], ["O", 0.8462, 0.7839, 0.6786], ["Zr", 0.2215, 0.1985, 0.7293], ["Lu", 0.8208, 0.5678, 0.8375], ["Zr", 0.4129, 0.7807, 0.9366], ["N", 0.1326, 0.899, 0.902], ["N", 0.0039, 0.2067, 0.7325], ["Lu", 0.4544, 0.7515, 0.7718], ["O", 0.1519, 0.3243, 0.6295], ["N", 0.983, 0.7789, 0.8453], ["O", 0.0539, 0.4929, 0.7788], ["Lu", 0.9913, 0.8441, 0.7144], ["Lu", 0.1872, 0.269, 0.8507], ["N", 0.3276, 0.7743, 0.8992], ["N", 0.942, 0.3536, 0.6781], ["N", 0.3464, 0.1797, 0.6303], ["Lu", 0.4623, 0.375, 0.7767], ["Zr", 0.4905, 0.6498, 0.8291], ["N", 0.5084, 0.9854, 0.9537], ["O", 0.6036, 0.4627, 0.7435], ["O", 0.8393, 0.5737, 0.793], ["O", 0.8962, 0.4194, 0.8277], ["N", 0.5603, 0.623, 0.685], ["Lu", 0.5404, 0.2939, 0.7107], ["O", 0.7999, 0.0366, 0.679], ["O", 0.3855, 0.2644, 0.8578], ["Lu", 0.5653, 0.9495, 0.8798], ["Lu", 0.9734, 0.1649, 0.6508], ["Lu", 0.2067, 0.5459, 0.8861], ["O", 0.0614, 0.0101, 0.7442], ["O", 0.8494, 0.6742, 0.6262], ["O", 0.3197, 0.6396, 0.8055], ["Zr", 0.6751, 0.6835, 0.9365], ["N", 0.0091, 0.5358, 0.9601], ["O", 0.1653, 0.3289, 0.9655], ["Lu", 0.392, 0.0253, 0.7863], ["Lu", 0.3396, 0.0249, 0.6557], ["Lu", 0.331, 0.3349, 0.6511], ["N", 0.6327, 0.8307, 0.6285], ["O", 0.3345, 0.6221, 0.9621], ["O", 0.9884, 0.4754, 0.9017], ["Lu", 0.7309, 0.0226, 0.8157], ["Zr", 0.8361, 0.1953, 0.713], ["Lu", 0.0281, 0.3744, 0.9407], ["N", 0.2827, 0.3818, 0.7508], ["N", 0.7968, 0.8205, 0.7341], ["N", 0.9493, 0.6689, 0.7393], ["O", 0.5313, 0.5267, 0.9637], ["Zr", 0.8132, 0.3498, 0.6489], ["N", 0.3513, 0.303, 0.6964], ["O", 0.2017, 0.3872, 0.9113], ["O", 0.9715, 0.4916, 0.6256], ["Zr", 0.7121, 0.0323, 0.9401], ["Zr", 0.6385, 0.989, 0.648], ["O", 0.3777, 0.1804, 0.7498], ["O", 0.5942, 0.8216, 0.9151], ["Lu", 0.0028, 0.6872, 0.9334], ["O", 0.3373, 0.1836, 0.9556], ["N", 0.0255, 0.0531, 0.8465], ["O", 0.5578, 0.9553, 0.7893], ["O", 0.3189, 0.8397, 0.7551], ["Zr", 0.0064, 0.8421, 0.6493], ["Zr", 0.394, 0.5249, 0.7118], ["O", 0.2835, 0.5323, 0.6783], ["Lu", 0.4666, 0.9194, 0.7186], ["Zr", 0.5167, 0.1857, 0.8446], ["Zr", 0.5223, 0.4593, 0.8724], ["Lu", 0.6923, 0.5836, 0.658], ["O", 0.0361, 0.6708, 0.6779], ["O", 0.6764, 0.3835, 0.8656], ["O", 0.4431, 0.0538, 0.884], ["O", 0.1568, 0.9097, 0.7908], ["O", 0.3002, 0.6581, 0.6271], ["Zr", 0.6764, 0.8256, 0.7034], ["Zr", 0.8703, 0.0053, 0.7548], ["Zr", 0.0116, 0.9218, 0.8163], ["O", 0.5469, 0.6096, 0.788], ["O", 0.1651, 0.6499, 0.8498], ["O", 0.1725, 0.8501, 0.6283], ["Lu", 0.8926, 0.5128, 0.7073], ["N", 0.5007, 0.5168, 0.6303], ["N", 0.476, 0.7205, 0.7281], ["O", 0.8768, 0.1858, 0.7845], ["O", 0.7529, 0.1171, 0.9007], ["O", 0.3632, 0.9977, 0.8305], ["O", 0.521, 0.5108, 0.9116], ["O", 0.5025, 0.8512, 0.6774], ["O", 0.8366, 0.9026, 0.7934], ["Lu", 0.2346, 0.8604, 0.8663], ["O", 0.059, 0.3616, 0.858], ["O", 0.7013, 0.8538, 0.9622], ["N", 0.3672, 0.5085, 0.8572], ["O", 0.1414, 0.9672, 0.6802], ["O", 0.6784, 0.1318, 0.8466], ["Lu", 0.3406, 0.3796, 0.9416], ["O", 0.7866, 0.3256, 0.7352], ["Zr", 0.09, 0.3351, 0.7694], ["Lu", 0.7894, 0.3532, 0.7854], ["Lu", 0.7517, 0.653, 0.7633], ["Zr", 0.1148, 0.496, 0.8242], ["O", 0.9874, 0.9981, 0.6289], ["Lu", 0.3177, 0.0123, 0.9286], ["Zr", 0.4629, 0.6655, 0.6502], ["O", 0.4922, 0.0141, 0.6274], ["O", 0.8122, 0.7157, 0.9062], ["O", 0.8355, 0.6842, 0.96], ["O", 0.4819, 0.0893, 0.6935], ["O", 0.5979, 0.8468, 0.8439], ["N", 0.5601, 0.2587, 0.8011], ["Lu", 0.8466, 0.3131, 0.873], ["Lu", 0.0981, 0.7143, 0.771], ["N", 0.709, 0.4142, 0.6774], ["Lu", 0.1306, 0.5698, 0.6571], ["Lu", 0.9603, 0.8866, 0.8811], ["N", 0.8559, 0.1898, 0.9607], ["N", 0.6957, 0.0059, 0.7304], ["O", 0.1647, 0.3355, 0.8081], ["N", 0.8092, 0.1753, 0.6287]]}, "structure_after_r2scan": {"lattice_angstrom": [[9.567, 5.524, 0.0], [-9.567, 5.524, 0.0], [0.0, 0.0, 47.629]], "sites_fractional": [["Ga", 0.9949, 0.4983, 0.5873], ["Ga", 0.1654, 0.8352, 0.5897], ["Ga", 0.9961, 0.0001, 0.5899], ["Ga", 0.1626, 0.332, 0.5904], ["Ga", 0.3253, 0.6652, 0.5887], ["Ga", 0.33, 0.1657, 0.5921], ["Ga", 0.4975, 0.5029, 0.5912], ["Ga", 0.6603, 0.8313, 0.5902], ["Ga", 0.4908, 0.9979, 0.5889], ["Ga", 0.6583, 0.3319, 0.5806], ["Ga", 0.8301, 0.6681, 0.5882], ["Ga", 0.8271, 0.1661, 0.5895], ["N", 0.1599, 0.6667, 0.5754], ["N", 0.3286, 0.0007, 0.5754], ["N", 0.1632, 0.1661, 0.5764], ["N", 0.3283, 0.4988, 0.5761], ["N", 0.4932, 0.8324, 0.5755], ["N", 0.4934, 0.335, 0.5752], ["N", 0.6636, 0.6673, 0.5756], ["N", 0.8286, 0.9995, 0.5762], ["N", 0.6602, 0.1645, 0.5749], ["N", 0.8283, 0.4996, 0.5746], ["N", 0.9984, 0.8347, 0.5758], ["N", 0.996, 0.3314, 0.5757], ["Ga", 0.1668, 0.6678, 0.5345], ["Ga", 0.3326, 0.0004, 0.5349], ["Ga", 0.1663, 0.1666, 0.5355], ["Ga", 0.3325, 0.4995, 0.5352], ["Ga", 0.4993, 0.833, 0.5348], ["Ga", 0.496, 0.3336, 0.5341], ["Ga", 0.6657, 0.6668, 0.535], ["Ga", 0.8329, 0.9993, 0.5352], ["Ga", 0.666, 0.1642, 0.5336], ["Ga", 0.8344, 0.5019, 0.5333], ["Ga", 0.0007, 0.8345, 0.5349], ["Ga", 0.0004, 0.3325, 0.5348], ["N", 0.0, 0.5, 0.5211], ["N", 0.1667, 0.8333, 0.5211], ["N", 0.0, 0.0, 0.5211], ["N", 0.1667, 0.3333, 0.5211], ["N", 0.3333, 0.6667, 0.5211], ["N", 0.3333, 0.1667, 0.5211], ["N", 0.5, 0.5, 0.5211], ["N", 0.6667, 0.8333, 0.5211], ["N", 0.5, 0.0, 0.5211], ["N", 0.6667, 0.3333, 0.5211], ["N", 0.8333, 0.6667, 0.5211], ["N", 0.8333, 0.1667, 0.5211], ["Ga", 0.0, 0.5, 0.48], ["Ga", 0.1667, 0.8333, 0.48], ["Ga", 0.0, 0.0, 0.48], ["Ga", 0.1667, 0.3333, 0.48], ["Ga", 0.3333, 0.6667, 0.48], ["Ga", 0.3333, 0.1667, 0.48], ["Ga", 0.5, 0.5, 0.48], ["Ga", 0.6667, 0.8333, 0.48], ["Ga", 0.5, 0.0, 0.48], ["Ga", 0.6667, 0.3333, 0.48], ["Ga", 0.8333, 0.6667, 0.48], ["Ga", 0.8333, 0.1667, 0.48], ["N", 0.1667, 0.6667, 0.4666], ["N", 0.3333, 1.0, 0.4666], ["N", 0.1667, 0.1667, 0.4666], ["N", 0.3333, 0.5, 0.4666], ["N", 0.5, 0.8333, 0.4666], ["N", 0.5, 0.3333, 0.4666], ["N", 0.6667, 0.6667, 0.4666], ["N", 0.8333, 1.0, 0.4666], ["N", 0.6667, 0.1667, 0.4666], ["N", 0.8333, 0.5, 0.4666], ["N", 0.0, 0.8333, 0.4666], ["N", 1.0, 0.3333, 0.4666], ["Ga", 0.1667, 0.6667, 0.4255], ["Ga", 0.3333, 1.0, 0.4255], ["Ga", 0.1667, 0.1667, 0.4255], ["Ga", 0.3333, 0.5, 0.4255], ["Ga", 0.5, 0.8333, 0.4255], ["Ga", 0.5, 0.3333, 0.4255], ["Ga", 0.6667, 0.6667, 0.4255], ["Ga", 0.8333, 1.0, 0.4255], ["Ga", 0.6667, 0.1667, 0.4255], ["Ga", 0.8333, 0.5, 0.4255], ["Ga", 0.0, 0.8333, 0.4255], ["Ga", 1.0, 0.3333, 0.4255], ["N", 0.0, 0.5, 0.4121], ["N", 0.1667, 0.8333, 0.4121], ["N", 0.0, 0.0, 0.4121], ["N", 0.1667, 0.3333, 0.4121], ["N", 0.3333, 0.6667, 0.4121], ["N", 0.3333, 0.1667, 0.4121], ["N", 0.5, 0.5, 0.4121], ["N", 0.6667, 0.8333, 0.4121], ["N", 0.5, 0.0, 0.4121], ["N", 0.6667, 0.3333, 0.4121], ["N", 0.8333, 0.6667, 0.4121], ["N", 0.8333, 0.1667, 0.4121], ["Ga", 0.0, 0.5, 0.371], ["Ga", 0.1667, 0.8333, 0.371], ["Ga", 0.0, 0.0, 0.371], ["Ga", 0.1667, 0.3333, 0.371], ["Ga", 0.3333, 0.6667, 0.371], ["Ga", 0.3333, 0.1667, 0.371], ["Ga", 0.5, 0.5, 0.371], ["Ga", 0.6667, 0.8333, 0.371], ["Ga", 0.5, 0.0, 0.371], ["Ga", 0.6667, 0.3333, 0.371], ["Ga", 0.8333, 0.6667, 0.371], ["Ga", 0.8333, 0.1667, 0.371], ["N", 0.1667, 0.6667, 0.3575], ["N", 0.3333, 1.0, 0.3575], ["N", 0.1667, 0.1667, 0.3575], ["N", 0.3333, 0.5, 0.3575], ["N", 0.5, 0.8333, 0.3575], ["N", 0.5, 0.3333, 0.3575], ["N", 0.6667, 0.6667, 0.3575], ["N", 0.8333, 1.0, 0.3575], ["N", 0.6667, 0.1667, 0.3575], ["N", 0.8333, 0.5, 0.3575], ["N", 0.0, 0.8333, 0.3575], ["N", 1.0, 0.3333, 0.3575], ["H", 0.3333, 1.0, 0.3361], ["H", 0.1667, 0.1667, 0.3361], ["H", 0.3333, 0.5, 0.3361], ["H", 0.5, 0.8333, 0.3361], ["H", 0.6667, 0.6667, 0.3361], ["H", 0.6667, 0.1667, 0.3361], ["H", 0.8333, 0.5, 0.3361], ["H", 0.0, 0.8333, 0.3361], ["H", 1.0, 0.3333, 0.3361], ["Ga", 0.0072, 0.5046, 0.9978], ["Ga", 0.1792, 0.8298, 0.996], ["Ga", 0.0033, 0.9993, 0.0061], ["Ga", 0.1663, 0.3331, 0.0032], ["Ga", 0.3375, 0.6563, 0.0005], ["Ga", 0.3353, 0.166, 0.9958], ["Ga", 0.5092, 0.5051, 0.0019], ["Ga", 0.6753, 0.8358, 0.0008], ["Ga", 0.504, 0.9991, 0.9954], ["Ga", 0.6713, 0.3331, 0.0061], ["Ga", 0.8357, 0.6652, 0.9975], ["Ga", 0.8436, 0.1743, 0.9996], ["N", 0.1766, 0.6694, 0.0134], ["N", 0.3387, 0.0021, 0.0107], ["N", 0.1725, 0.1644, 0.0137], ["N", 0.3393, 0.4954, 0.0156], ["N", 0.5047, 0.8333, 0.0123], ["N", 0.5006, 0.3299, 0.0128], ["N", 0.6766, 0.6712, 0.0144], ["N", 0.8394, 0.0039, 0.0147], ["N", 0.6676, 0.1635, 0.013], ["N", 0.8362, 0.5024, 0.0135], ["N", 0.0084, 0.8316, 0.011], ["N", 0.003, 0.3387, 0.0153], ["Ga", 0.168, 0.6672, 0.0538], ["Ga", 0.3342, 0.0001, 0.0525], ["Ga", 0.1692, 0.1676, 0.0549], ["Ga", 0.3341, 0.5005, 0.0554], ["Ga", 0.4999, 0.8336, 0.0535], ["Ga", 0.4982, 0.3322, 0.0545], ["Ga", 0.6685, 0.6678, 0.0547], ["Ga", 0.8329, 0.0007, 0.0553], ["Ga", 0.6659, 0.164, 0.0544], ["Ga", 0.8355, 0.5019, 0.0546], ["Ga", 0.0015, 0.8309, 0.0538], ["Ga", 0.9998, 0.3347, 0.0549], ["N", 0.0, 0.5, 0.068], ["N", 0.1667, 0.8333, 0.068], ["N", 0.0, 0.0, 0.068], ["N", 0.1667, 0.3333, 0.068], ["N", 0.3333, 0.6667, 0.068], ["N", 0.3333, 0.1667, 0.068], ["N", 0.5, 0.5, 0.068], ["N", 0.6667, 0.8333, 0.068], ["N", 0.5, 0.0, 0.068], ["N", 0.6667, 0.3333, 0.068], ["N", 0.8333, 0.6667, 0.068], ["N", 0.8333, 0.1667, 0.068], ["Ga", 0.0, 0.5, 0.1091], ["Ga", 0.1667, 0.8333, 0.1091], ["Ga", 0.0, 0.0, 0.1091], ["Ga", 0.1667, 0.3333, 0.1091], ["Ga", 0.3333, 0.6667, 0.1091], ["Ga", 0.3333, 0.1667, 0.1091], ["Ga", 0.5, 0.5, 0.1091], ["Ga", 0.6667, 0.8333, 0.1091], ["Ga", 0.5, 0.0, 0.1091], ["Ga", 0.6667, 0.3333, 0.1091], ["Ga", 0.8333, 0.6667, 0.1091], ["Ga", 0.8333, 0.1667, 0.1091], ["N", 0.1667, 0.6667, 0.1225], ["N", 0.3333, 1.0, 0.1225], ["N", 0.1667, 0.1667, 0.1225], ["N", 0.3333, 0.5, 0.1225], ["N", 0.5, 0.8333, 0.1225], ["N", 0.5, 0.3333, 0.1225], ["N", 0.6667, 0.6667, 0.1225], ["N", 0.8333, 1.0, 0.1225], ["N", 0.6667, 0.1667, 0.1225], ["N", 0.8333, 0.5, 0.1225], ["N", 0.0, 0.8333, 0.1225], ["N", 1.0, 0.3333, 0.1225], ["Ga", 0.1667, 0.6667, 0.1636], ["Ga", 0.3333, 1.0, 0.1636], ["Ga", 0.1667, 0.1667, 0.1636], ["Ga", 0.3333, 0.5, 0.1636], ["Ga", 0.5, 0.8333, 0.1636], ["Ga", 0.5, 0.3333, 0.1636], ["Ga", 0.6667, 0.6667, 0.1636], ["Ga", 0.8333, 1.0, 0.1636], ["Ga", 0.6667, 0.1667, 0.1636], ["Ga", 0.8333, 0.5, 0.1636], ["Ga", 0.0, 0.8333, 0.1636], ["Ga", 1.0, 0.3333, 0.1636], ["N", 0.0, 0.5, 0.177], ["N", 0.1667, 0.8333, 0.177], ["N", 0.0, 0.0, 0.177], ["N", 0.1667, 0.3333, 0.177], ["N", 0.3333, 0.6667, 0.177], ["N", 0.3333, 0.1667, 0.177], ["N", 0.5, 0.5, 0.177], ["N", 0.6667, 0.8333, 0.177], ["N", 0.5, 0.0, 0.177], ["N", 0.6667, 0.3333, 0.177], ["N", 0.8333, 0.6667, 0.177], ["N", 0.8333, 0.1667, 0.177], ["Ga", 0.0, 0.5, 0.2181], ["Ga", 0.1667, 0.8333, 0.2181], ["Ga", 0.0, 0.0, 0.2181], ["Ga", 0.1667, 0.3333, 0.2181], ["Ga", 0.3333, 0.6667, 0.2181], ["Ga", 0.3333, 0.1667, 0.2181], ["Ga", 0.5, 0.5, 0.2181], ["Ga", 0.6667, 0.8333, 0.2181], ["Ga", 0.5, 0.0, 0.2181], ["Ga", 0.6667, 0.3333, 0.2181], ["Ga", 0.8333, 0.6667, 0.2181], ["Ga", 0.8333, 0.1667, 0.2181], ["N", 0.1667, 0.6667, 0.2316], ["N", 0.3333, 1.0, 0.2316], ["N", 0.1667, 0.1667, 0.2316], ["N", 0.3333, 0.5, 0.2316], ["N", 0.5, 0.8333, 0.2316], ["N", 0.5, 0.3333, 0.2316], ["N", 0.6667, 0.6667, 0.2316], ["N", 0.8333, 1.0, 0.2316], ["N", 0.6667, 0.1667, 0.2316], ["N", 0.8333, 0.5, 0.2316], ["N", 0.0, 0.8333, 0.2316], ["N", 1.0, 0.3333, 0.2316], ["H", 0.3333, 1.0, 0.253], ["H", 0.1667, 0.1667, 0.253], ["H", 0.3333, 0.5, 0.253], ["H", 0.5, 0.8333, 0.253], ["H", 0.6667, 0.6667, 0.253], ["H", 0.6667, 0.1667, 0.253], ["H", 0.8333, 0.5, 0.253], ["H", 0.0, 0.8333, 0.253], ["H", 1.0, 0.3333, 0.253], ["O", 0.6331, 0.5816, 0.8427], ["O", 0.2075, 0.8269, 0.9566], ["O", 0.8413, 0.7761, 0.6794], ["Zr", 0.2139, 0.1879, 0.7299], ["Lu", 0.8148, 0.5559, 0.8382], ["Zr", 0.3806, 0.7767, 0.9392], ["N", 0.1221, 0.888, 0.9037], ["N", 0.9943, 0.1951, 0.733], ["Lu", 0.4392, 0.7311, 0.7726], ["O", 0.1488, 0.3182, 0.6299], ["N", 0.9735, 0.7677, 0.8471], ["O", 0.0457, 0.4803, 0.7795], ["Lu", 0.9857, 0.8391, 0.7159], ["Lu", 0.1813, 0.257, 0.8507], ["N", 0.312, 0.762, 0.8998], ["N", 0.9393, 0.3478, 0.6785], ["N", 0.3468, 0.1757, 0.6305], ["Lu", 0.4534, 0.3594, 0.777], ["Zr", 0.484, 0.6362, 0.8298], ["N", 0.5066, 0.9847, 0.955], ["O", 0.599, 0.4478, 0.7446], ["O", 0.8379, 0.5667, 0.7935], ["O", 0.8853, 0.4032, 0.8282], ["N", 0.5546, 0.6137, 0.6854], ["Lu", 0.5341, 0.2815, 0.7112], ["O", 0.7954, 0.0282, 0.6795], ["O", 0.3794, 0.2528, 0.8591], ["Lu", 0.552, 0.9332, 0.8811], ["Lu", 0.97, 0.158, 0.6518], ["Lu", 0.2007, 0.5364, 0.8864], ["O", 0.0531, 0.0019, 0.7467], ["O", 0.8451, 0.6689, 0.6265], ["O", 0.3087, 0.6188, 0.8067], ["Zr", 0.6655, 0.6771, 0.9363], ["N", 0.0099, 0.5252, 0.96], ["O", 0.1583, 0.3248, 0.9659], ["Lu", 0.3826, 0.009, 0.7875], ["Lu", 0.3359, 0.0191, 0.6562], ["Lu", 0.3291, 0.3289, 0.6515], ["N", 0.6287, 0.8246, 0.6291], ["O", 0.3482, 0.6186, 0.9629], ["O", 0.9784, 0.4689, 0.9022], ["Lu", 0.7175, 0.0073, 0.8165], ["Zr", 0.8282, 0.1848, 0.7137], ["Lu", 0.0146, 0.3569, 0.9399], ["N", 0.2754, 0.3716, 0.7508], ["N", 0.7887, 0.8103, 0.7353], ["N", 0.9432, 0.6611, 0.7396], ["O", 0.5321, 0.5156, 0.9643], ["Zr", 0.81, 0.3427, 0.6492], ["N", 0.3468, 0.2918, 0.6968], ["O", 0.1923, 0.3762, 0.9119], ["O", 0.9666, 0.485, 0.6256], ["Zr", 0.7017, 0.0192, 0.9404], ["Zr", 0.6345, 0.9824, 0.6489], ["O", 0.3683, 0.1659, 0.7502], ["O", 0.573, 0.8142, 0.9181], ["Lu", 0.9976, 0.6678, 0.9316], ["O", 0.3295, 0.1776, 0.9563], ["N", 0.0238, 0.0418, 0.8473], ["O", 0.545, 0.9358, 0.79], ["O", 0.3087, 0.8236, 0.756], ["Zr", 0.0021, 0.8316, 0.6505], ["Zr", 0.388, 0.5154, 0.7123], ["O", 0.2781, 0.5264, 0.6791], ["Lu", 0.4624, 0.9082, 0.7197], ["Zr", 0.5089, 0.1733, 0.8457], ["Zr", 0.5163, 0.4479, 0.8732], ["Lu", 0.6875, 0.5751, 0.6585], ["O", 0.0284, 0.662, 0.6774], ["O", 0.6707, 0.3711, 0.8668], ["O", 0.435, 0.0452, 0.886], ["O", 0.149, 0.8942, 0.7927], ["O", 0.2956, 0.6496, 0.6272], ["Zr", 0.6716, 0.8149, 0.704], ["Zr", 0.8595, 0.9946, 0.7561], ["Zr", 0.0012, 0.9078, 0.8173], ["O", 0.5379, 0.5933, 0.7883], ["O", 0.152, 0.6351, 0.85], ["O", 0.1703, 0.8455, 0.6288], ["Lu", 0.8857, 0.5036, 0.7077], ["N", 0.4978, 0.5125, 0.6306], ["N", 0.4692, 0.709, 0.7288], ["O", 0.8645, 0.1739, 0.7853], ["O", 0.7477, 0.1044, 0.9011], ["O", 0.3582, 0.9833, 0.832], ["O", 0.5121, 0.5032, 0.9122], ["O", 0.4997, 0.8413, 0.678], ["O", 0.8248, 0.8915, 0.795], ["Lu", 0.2187, 0.8445, 0.8666], ["O", 0.0515, 0.3485, 0.8587], ["O", 0.7138, 0.8531, 0.9627], ["N", 0.3616, 0.4979, 0.8584], ["O", 0.1364, 0.9598, 0.6809], ["O", 0.6681, 0.1175, 0.8479], ["Lu", 0.3357, 0.3774, 0.9421], ["O", 0.78, 0.3167, 0.7357], ["Zr", 0.0818, 0.3229, 0.77], ["Lu", 0.7801, 0.3397, 0.7856], ["Lu", 0.7415, 0.6408, 0.7643], ["Zr", 0.1045, 0.4811, 0.8246], ["O", 0.9857, 0.9911, 0.6295], ["Lu", 0.3123, 0.0119, 0.9269], ["Zr", 0.4583, 0.6591, 0.6508], ["O", 0.4885, 0.0067, 0.6278], ["O", 0.7953, 0.7085, 0.9055], ["O", 0.8335, 0.6731, 0.9589], ["O", 0.4802, 0.079, 0.6934], ["O", 0.5884, 0.8325, 0.8454], ["N", 0.5506, 0.2432, 0.802], ["Lu", 0.8374, 0.3, 0.8731], ["Lu", 0.0857, 0.6995, 0.7719], ["N", 0.7027, 0.4037, 0.6775], ["Lu", 0.1255, 0.5605, 0.6575], ["Lu", 0.9529, 0.8807, 0.8822], ["N", 0.8473, 0.1769, 0.9613], ["N", 0.6879, 0.9957, 0.7309], ["O", 0.1546, 0.3183, 0.8084], ["N", 0.8049, 0.1662, 0.6292]]}, "definitions": "The barrier for holes is the channel's valence edge less the insulator's, and that for electrons is the insulator's conduction edge less the channel's. By our own rule, the glass's valence edge passes over one filled level for every 20 anions, which in oxides usually puts it 0.2 to 0.7 eV under the highest, and with nitrogen can put it further. Its conduction edge passes over up to as many empty levels that are spread over fewer than ten atoms.", "run_times": ["r²SCAN and HSE06 on the channel's crystal (4 atoms): 11 s on 16 vCPUs (Intel Xeon).", "melt, quench and vibrations of the glass with PET-MAD, 6 runs (99 atoms): 1,496 to 2,060 s each on 4 vCPUs (AMD EPYC).", "r²SCAN relaxation of the glass in the DFT code, 6 runs (99 atoms): 400 to 1,873 s each on 16 vCPUs (Intel Xeon).", "levels of the glass in the DFT code, once with HSE06 and twice with dielectric-dependent PBE0, 6 runs (99 atoms): 741 to 2,128 s each on 16 vCPUs (Intel Xeon).", "melt and quench of the insulator on the channel with PET-MAD, 10 runs (287 atoms): 1,077 to 1,983 s each on 16 vCPUs (AMD EPYC).", "r²SCAN relaxation of the stack in the DFT code, 10 runs (377 atoms): 534 to 1,652 s each on 16 vCPUs (Intel Xeon)."]}